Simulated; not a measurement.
{"formula": "Li2Ba3UO6", "space_group": "C2/m", "property": "electric field gradients and quadrupole couplings", "method": {"name": "r²SCAN+U (U = 1 eV on uranium)", "program": "dft", "known_error": "In our tests on 74 crystals, none a known magnet or with a U, 83 quadrupole couplings lay typically 10% from the measured ones, but small ones can be far off, and in four salts with nearly degenerate d orbitals Fe's Mössbauer splittings were mostly 1.6 to 3 times too large."}, "notes": ["The gradients are for atoms at rest. Vzz is the tensor's principal value of largest size. A coupling is the size of eQVzz/h, for the isotope's tabulated quadrupole moment Q (Stone, IAEA, INDC(NDS)-0833, 2021). A site's number counts its element's sites in the structure's order.", "Spin–orbit coupling is left out, which can move the gradients at and beside U. In our tests it moved some heavy elements' by next to nothing, and Bi's in Bi₂Se₃ by over half.", "The gradients are those of the magnetic state, whose order, uneven filling of the orbitals or slight distortion can give a site a gradient or an asymmetry that the structure's symmetry forbids. Where it makes a site's atoms differ, the largest is given. An NQR line leaves out the hyperfine field of that order, which would split it.", "The remaining notes are on the crystal's structure and ground state.", "The ground state's moments on uranium are the spins alone, without the orbital moments that spin–orbit coupling brings. The real moments on uranium, and their order, may be quite different, or they may vanish.", "r²SCAN+U can choose the wrong magnetic order, or give one to a crystal that really has none."], "caution": "Some of these results are doubtful; see the notes after them.", "values": {"sites": {"Li": {"Vzz_1e21_V_per_m2": 0.35, "asymmetry": 0.04, "Vzz_axis": "along c", "isotope": "7Li", "quadrupole_coupling_size_MHz": 0.34, "highest_NQR_line_MHz": 0.17}, "Ba1": {"Vzz_1e21_V_per_m2": -25.7, "asymmetry": 0.3, "isotope": "137Ba", "quadrupole_coupling_size_MHz": 146, "highest_NQR_line_MHz": 74.3}, "Ba2": {"Vzz_1e21_V_per_m2": 9.71, "asymmetry": 0.46, "isotope": "137Ba", "quadrupole_coupling_size_MHz": 55.4, "highest_NQR_line_MHz": 28.7}, "U": {"Vzz_1e21_V_per_m2": null}, "O1": {"Vzz_1e21_V_per_m2": -1.95, "asymmetry": 0.04, "isotope": "17O", "quadrupole_coupling_size_MHz": 1.21, "highest_NQR_line_MHz": 0.363}, "O2": {"Vzz_1e21_V_per_m2": -1.8, "asymmetry": 0.03, "isotope": "17O", "quadrupole_coupling_size_MHz": 1.12, "highest_NQR_line_MHz": 0.335}}}, "structure": {"cell": {"a": 10.452, "b": 6.013, "c": 7.126, "beta": 90.36}, "sites": [["Li", "4i", 0.3362, 0, 0.2287], ["Ba", "2a", 0, 0, 0], ["Ba", "4i", 0.3358, 0, 0.6433], ["U", "2c", 0, 0, 0.5], ["O", "4i", 0.1744, 0, 0.3415], ["O", "8j", 0.0715, 0.2497, 0.6902]], "relaxed_in": "r²SCAN+U (U = 1 eV on uranium)", "starting_structure": "a calculated one from the Alexandria database"}, "ground_state": {"method": "r²SCAN+U", "program": "dft", "energy_above_hull_meV_per_atom": 56, "magnetic_order": "antiferromagnetic"}, "notes_on_the_results": {"notes": ["In 10²¹ V/m², Vzz comes out as −23.3 (asymmetry 0.05) at U. That isn't given as a value, since the f shell may be partly filled, and this calculation can't be relied on for which of its orbitals are filled.", "At Ba1, Ba2, O1 and O2, a coarser mesh of k-points may change the gradient by up to a quarter, or by 0.04 × 10²¹ V/m² where it is small.", "The remaining notes are on the crystal's structure and ground state.", "The crystal's relaxation began in space group P-3m1 with 12 atoms in the primitive cell, and didn't keep that symmetry.", "The electrons with a U may settle in several states, and this is the lowest that a search found in this cell.", "The crystal comes out as a metal with its U, which suits insulators: a U favours moments, and an order of charges or orbitals that would open a gap can be missed."]}, "run_times": {"this_property": ["r²SCAN+U single point with electric field gradients, 2 runs (24 atoms, spin-polarised): 2.2 min (192 k-points) and 3.2 min (432 k-points) on 16 vCPUs (Intel Xeon)."]}}